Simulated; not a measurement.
{"formula": "Na3Ca2PaS6", "space_group": "C2/m", "property": "relaxed structure and formation energy", "method": {"name": "r²SCAN", "program": "dft", "known_error": "On compounds of Pa to Cm in our tests, with or without rVV10, it missed over 50 measured formation enthalpies by 0.07 to 0.08 eV per atom and 147 volumes by 2.2% on average. Its competing phases and elements may have used any of our builds. Put on one zero, their energies agreed within 0.13 meV per atom in nine of ten, but about one magnetic run in fifty ended in another state."}, "notes": ["A learned potential took the relaxation's first steps, and DFT finished it. No distortion of lower symmetry was looked for, except any that an order of spins or orbitals brings, so the crystal may be unstable against one.", "The values with spin–orbit coupling rest on a further run, with no atom moved. All the others leave it out. With Pa to Cm we haven't tested the coupling's effect on the formation energy against measurement, and it can differ much between functionals and between programs.", "The hull is built from a list of measured and predicted phases of these elements, in the same method. Most of those were relaxed by a learned potential and then loosely by DFT, which in a few left the potential's cell as it was.", "In our tests the cohesive energies of Th to Cm missed by up to 1 eV per atom.", "A label such as Na1 counts that element's sites, in the structure's order.", "The formation energy is relative to bcc Na, fcc Ca, tetragonal Pa and orthorhombic S₈.", "Our list of phases has no other structure of this formula, so none was compared.", "Few compounds of Pa have been made, so a missing competing phase is likelier than usual.", "Protactinium has no stable isotope, so this crystal is radioactive.", "The gap in r²SCAN is typically 20 to 30% too narrow, by our tests.", "With spin–orbit coupling a gap in r²SCAN is usually too narrow, so it needn't be nearer the real one than the gap without."], "structure": {"cell": {"a": 6.976, "b": 12.081, "c": 6.987, "beta": 109.54}, "sites": [["Na", "2a", 0, 0, 0], ["Na", "4g", 0, 0.3309, 0], ["Ca", "4h", 0, 0.1666, 0.5], ["Pa", "2d", 0, 0.5, 0.5], ["S", "4i", 0.2618, 0, 0.7271], ["S", "8j", 0.2343, 0.3424, 0.7304]], "relaxed_in": "r²SCAN", "before_relaxation": {"source": "a calculated one from the Alexandria database", "space_group": "C2/m", "cell": {"a": 7.01, "b": 12.143, "c": 7.035, "beta": 109.54}, "sites": [["Na", "2a", 0, 0, 0], ["Na", "4g", 0, 0.3309, 0], ["Ca", "4h", 0, 0.1667, 0.5], ["Pa", "2d", 0, 0.5, 0.5], ["S", "4i", 0.2615, 0, 0.7251], ["S", "8j", 0.2334, 0.3426, 0.7285]]}}, "values": {"formation_energy_eV_per_atom": -1.971, "energy_above_hull_meV_per_atom": 0, "cohesive_energy_eV_per_atom": 4.6, "band_gap_eV": 2.4, "gap_is_direct": false, "least_direct_gap_eV": 2.42, "density_g_per_cm3": 3.43, "volume_Å3_per_atom": 23.12, "magnetic_order": "none", "formation_energy_with_spin_orbit_eV_per_atom": -1.977, "band_gap_with_spin_orbit_eV": 2.29, "least_direct_gap_with_spin_orbit_eV": 2.29, "dimensions_of_bonding": 3, "is_polar": false, "nearest_neighbours_Å": {"Pa–S": 2.65, "Ca–S": 2.82, "Na–S": 2.88}, "neighbours": {"Na1": "6 S (4 at 2.88 and 2 at 3.05 Å) [NaS₆ octahedron, angles 83 to 97°]", "Na2": "6 S (2 at 2.88, 2 at 2.91 and 2 at 3.01 Å) [NaS₆ octahedron, angles 82 to 94°]", "Ca": "6 S (2 at 2.82 and 4 at 2.83 Å) [CaS₆ octahedron, angles 82 to 94°]", "Pa": "6 S (2 at 2.65 and 4 at 2.67 Å) [PaS₆ octahedron]", "S1": "1 Pa at 2.65 Å, 2 Ca at 2.82 Å and 3 Na (2 at 2.91 and 1 at 3.05 Å)", "S2": "1 Pa at 2.67 Å, 2 Ca at 2.83 Å and 3 Na (2 at 2.88 and 1 at 3.01 Å)"}, "shortest_distances_of_other_pairs_Å": {"Na–Na": 4.0}, "lowest_mixture_of_other_formulas": [{"formula": "Na3PaS4", "space_group": "P2/c", "share_of_atoms": 0.667, "formation_energy_eV_per_atom": -1.7, "structure_is_by_analogy": true}, {"formula": "CaS", "space_group": "Fm-3m", "share_of_atoms": 0.333, "formation_energy_eV_per_atom": -2.461, "structure_is_from": "the Materials Project"}], "energy_above_that_mixture_meV_per_atom": -17}, "notes_on_the_results": {"notes": ["Through its 6 S, each Na shares edges with 6 Na, 4 Ca and 2 Pa, and corners with 4 Ca and 2 Pa. Through its 6 S, Ca shares edges with 6 Na, 3 Ca and 3 Pa, and corners with 6 Na. Through its 6 S, Pa shares edges with 6 Na and 6 Ca, and corners with 6 Na.", "The relaxed crystal is itself among the listed phases, one from Alexandria.", "No moments survive from a start with parallel spins.", "The band gap is indirect, from a point near k = (0.35, 0.43, −0.27) to the zone-boundary point k = (0, 1, 0.5). The least direct gap lies at a point near k = (0.4, 0.46, −0.31). Here k is in the reciprocal axes of the conventional cell."]}, "run_times": {"relaxation_and_ground_state": ["The learned potential PET-MAD, first guess at the structure, which DFT may not use (12 atoms): 8 s on 4 vCPUs (Intel Xeon).", "r²SCAN single point, 3 runs (12 atoms): from 8 s (3×3×3 k-mesh) to 16 s (135 k-points) on 4 vCPUs (Intel Xeon), summing to 35 s.", "r²SCAN relaxation (12 atoms, 32 k-points, 5 steps): 11 s on 4 vCPUs (Intel Xeon).", "r²SCAN single point with band energies (12 atoms, 32 k-points, bands at 66 k-points): 11 s on 16 vCPUs (Intel Xeon).", "r²SCAN single point with band energies, 2 runs (12 atoms, 32 k-points): 12 s (bands at 28 k-points) and 13 s (bands at 30 k-points) on 4 vCPUs (Intel Xeon).", "r²SCAN+SOC single point with band energies, 2 runs (12 atoms, 3×3×3 k-mesh): 8 s (bands at 11 k-points) and 13 s (with a search for the band edges over many further k-points) on 16 vCPUs (Intel Xeon).", "Together these used 14 vCPU-minutes."]}}